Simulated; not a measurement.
{"property": "hyperfine couplings of a paramagnetic defect, as ESR and ENDOR would see them", "host": "β-Si₃N₄", "formula": "Si3N4", "defect": "an interstitial C", "symbol": "C_i", "charge": 3, "spin_S": "1/2", "method": "Every coupling is calculated by DFT, and not measured, in the plane-wave PAW program VASP 6.6.1 (a patched build), with the tensors as in Szász, Hornos, Marsman and Gali (Phys. Rev. B 88, 075202). Each is under its method's name: the screened hybrid HSE06; DD-PBE0, an unscreened hybrid with a share of 1/ε∞ = 0.248 of exact exchange (with ε∞ from r²SCAN in our DFT code); the meta-GGA r²SCAN; or the GGA PBEsol. With less exact exchange a trapped carrier tends to spread further. The cell has 168 sites, on r²SCAN's lattice from our DFT code, with the Γ point alone, a cutoff of 400 eV and the PAW files C, N and Si_GW. The starting structure and the spin came from an earlier search over sites, shapes and spins, in r²SCAN and HSE06 in our DFT code. HSE06 relaxed it at that spin, aiming at forces under 0.05 eV/Å. Each method was then made self-consistent at that one structure and spin, from HSE06's orbitals. The contact term includes VASP's perturbative term for the core's polarisation at C and N, which VASP finds with a GGA's potential in every method. It leaves out the frozen core's polarisation at Si. The calculation is scalar-relativistic, with no spin–orbit coupling, and so has no g shift and no orbital term. It has no vibrations either. Nuclear spins, moments and abundances are from EasySpin's table, after Stone (IAEA INDC(NDS)-0658 and 0650).", "lab_check": "For nuclei other than transition-metal guests' own, the method passed its check against 73 measured couplings of 45 centres: HSE06's median error in a coupling's size was 7%, with 65 within 30%. DD-PBE0's was 7%, r²SCAN's 10% and PBEsol's 19%. HSE06's median error in 16 measured quadrupole couplings' sizes was 8%, and 58 of 71 centres had the point group of their source's model. Signs weren't checked, and many of the measured values were read from abstracts or from others' tables. Another 8 measured centres have no finished calculation.", "known_error": "In tests in HSE06 on a few centres, the largest coupling of the atom with the most spin changed by up to 7% in a cell twice as large (5 centres, in SiC, AlN, Si₃N₄ and HfO₂), by up to 3% with a higher cutoff and finer grids (9 centres), and by under 1% when relaxed further (10). In the first two of those tests, weaker couplings changed by up to 11% and 6%. All of those were at the Γ point. For five more centres in smaller cells of InGaZnO₄, In₂O₃ and ZnO, three of them at a mean-value point, the higher cutoff and finer grids changed none by over 4%. In narrower gaps the spin reaches further, and the errors are larger: for Se⁺ in Si, in PBEsol, 512 sites on a mesh changed the nearest Si's coupling by about 20%, and a weaker one by over a factor of two. Each PAW file was tested on a few small radicals or free ions, against all-electron X2C in PySCF in the same functional, with the coupling's operator by our own code. Each isotope below has VASP's error in a for the worst test with s-like spin, and for the worst with pure p or d spin, whose a comes from polarisation alone, where there was such a test. Those errors are percentages of the all-electron HSE06 value, and a positive one lies on the side away from zero. With p or d spin, much of r²SCAN's and PBEsol's difference from HSE06 in a is this error in the core's treatment, so b and the atoms' spins compare the functionals more fairly. The field gradients weren't tested in that way. Quadrupole couplings of B, Zn, Ga, Ge and In may be somewhat off. Searching 47 defects again, with three times the random moves, found a state that was over 0.1 eV lower at 5 of their 154 stable charges (3%), all in oxides.", "definitions": "Couplings are for H = S·A·I, with the state's whole spin S, and include the sign of the isotope's magnetic moment. The isotropic part a is the contact term. The axial part b is half of the dipolar principal value of largest size, so an axial tensor has a + 2b along its axis and a − b across it. At g = 2, 28.0 MHz splits a line by 1 mT. Vzz is the electric field gradient's principal value of largest size, and η is |Vxx − Vyy|/|Vzz|. In the methods other than HSE06, b and Vzz are from the principal values whose axes lie nearest to HSE06's. An atom's spin is the net spin, in electrons, of all the space that is nearer to it than to any other atom, so a vacancy's is shared among its neighbours. The parts by angular momentum are those within its PAW sphere, which misses much of a diffuse orbital and can take in some of a neighbour's. Places are in Å from the defect's middle. They and the axes are in the Cartesian frame of the primitive cell below. A small v is a vacancy.", "structure_in_HSE06": {"in_words": "One C lies between the sites, with 3 N at 1.41 to 1.43 Å and 2 Si at 2.18 Å. Of the host's other atoms, these have drawn together: N–Si from 3.11 to 1.95 Å. Of the host's other atoms, these have drawn apart: N–Si from 1.73 to 3.03 Å.", "atoms_as_element_x_y_z_spin": ["C 0.00 0.00 0.00 0.54", "N 1.36 0.37 0.00 0.14", "N -0.57 0.20 -1.30 0.05", "N -0.57 0.19 1.30 0.05", "Si 1.10 1.02 1.59 0.01", "Si 1.10 1.02 -1.59 0.01", "Si -0.79 -1.66 1.46 0.03", "Si -0.79 -1.66 -1.46 0.03", "Si 4.20 -0.70 0.00 0.00"]}, "spin_on_all_atoms_by_element": {"HSE06": {"C": 0.54, "N": 0.34, "Si": 0.11}, "DD-PBE0": {"C": 0.55, "N": 0.34, "Si": 0.11}, "r²SCAN": {"C": 0.55, "N": 0.34, "Si": 0.11}, "PBEsol": {"C": 0.49, "N": 0.38, "Si": 0.13}}, "isotopes": {"¹³C": {"I": "1/2", "γ/2π_MHz/T": 10.708, "natural_abundance_percent": 1.07, "tests_on_radicals": {"with s-like spin": {"all_electron_a_in_HSE06_MHz": 288, "VASP's_error_percent": {"HSE06": 1, "r²SCAN": 9, "PBEsol": 5}}, "with pure p spin": {"all_electron_a_in_HSE06_MHz": 83.2, "VASP's_error_percent": {"HSE06": 5, "r²SCAN": 40, "PBEsol": 19}}, "VASP's_error_in_b_in_HSE06_percent": 3}}, "²⁹Si": {"I": "1/2", "γ/2π_MHz/T": -8.465, "natural_abundance_percent": 4.6832, "tests_on_radicals": {"with s-like spin": {"all_electron_a_in_HSE06_MHz": -416, "VASP's_error_percent": {"HSE06": 1, "r²SCAN": -5, "PBEsol": 2}}, "with pure p spin": {"all_electron_a_in_HSE06_MHz": -145, "VASP's_error_percent": {"HSE06": 3, "r²SCAN": -15, "PBEsol": 8}}, "VASP's_error_in_b_in_HSE06_percent": -1}}, "¹⁴N": {"I": "1", "γ/2π_MHz/T": 3.078, "Q_barn": 0.02044, "natural_abundance_percent": 99.632, "tests_on_radicals": {"with s-like spin": {"all_electron_a_in_HSE06_MHz": 127, "VASP's_error_percent": {"HSE06": 2, "r²SCAN": 13, "PBEsol": 5}}, "with pure p spin": {"all_electron_a_in_HSE06_MHz": 26.2, "VASP's_error_percent": {"HSE06": 6, "r²SCAN": 67, "PBEsol": 22}}, "VASP's_error_in_b_in_HSE06_percent": 3}}}, "about_the_shells": "No symmetry was imposed on the runs. The approximate point group has those of the crystal's operations that keep the nearby atoms within 0.07 Å (0.2 Å in a flexible network, if its bonds match), and the main spins and their couplings within 15%, in HSE06 or on a mesh if one was run. Spins and tensors are averaged over it, since the supercell and its k-point often have less symmetry than the defect. Where they split like nuclei by more than that, the group found is too low. A shell is the nuclei of one element that lie about as far from the defect's middle and whose principal values match within about 5% of the largest, by symmetry or by chance. Its values are their mean, and its place, neighbours and axis are those of one of them. Only the defect's own atoms, those with the most spin and the most strongly coupled are given, and none that lies nearly as close to the defect's image in the next cell. The values are for one frozen structure, whose spin can be gathered on fewer atoms than ESR finds. A real centre that hops or tunnels between like distortions shows their average, and one on another of the host's sites may differ.", "approximate_point_group": "Cs", "shells": [{"nucleus": "¹³C", "count": 1, "role": "the defect's own and the one with the most spin in HSE06", "place_Å": "0.00 0.00 0.00", "neighbours": "3 N at 1.41 to 1.43 Å and 2 Si at 2.18 Å", "spin_on_each_atom": {"HSE06": 0.544, "DD-PBE0": 0.545, "r²SCAN": 0.553, "PBEsol": 0.487}, "spin_in_its_sphere_in_HSE06": {"s": 0.041, "p": 0.315}, "isotropic_a_MHz": {"HSE06": 233, "DD-PBE0": 232, "r²SCAN": 279, "PBEsol": 193}, "core's_part_of_a_in_HSE06_MHz": -68.6, "axial_b_MHz": {"HSE06": 61.8, "DD-PBE0": 61.9, "r²SCAN": 65.2, "PBEsol": 54.8}, "principal_values_in_HSE06_MHz": [357, 172, 171], "axis_of_b_in_HSE06": "-0.04 1.00 0.00"}, {"nucleus": "²⁹Si", "count": 2, "place_Å": "-2.07 1.29 -1.45", "from_the_nearest_atom_with_the_most_spin_Å": 2.83, "neighbours": "4 N at 1.70 to 1.86 Å", "spin_on_each_atom": {"HSE06": 0.013, "DD-PBE0": 0.013, "r²SCAN": 0.013, "PBEsol": 0.013}, "spin_in_its_sphere_in_HSE06": {"s": 0.003, "p": 0.005, "d": 0.002}, "isotropic_a_MHz": {"HSE06": -27.7, "DD-PBE0": -27.8, "r²SCAN": -29.7, "PBEsol": -29.9}, "axial_b_MHz": {"HSE06": -2.4, "DD-PBE0": -2.4, "r²SCAN": -2.44, "PBEsol": -2.31}, "principal_values_in_HSE06_MHz": [-32.5, -25.5, -25.2], "axis_of_b_in_HSE06": "0.90 -0.43 0.02"}, {"nucleus": "¹⁴N", "count": 1, "place_Å": "1.36 0.37 0.00", "from_the_nearest_atom_with_the_most_spin_Å": 1.41, "neighbours": "1 C at 1.41 Å and 2 Si at 1.73 Å", "spin_on_each_atom": {"HSE06": 0.139, "DD-PBE0": 0.139, "r²SCAN": 0.131, "PBEsol": 0.145}, "spin_in_its_sphere_in_HSE06": {"s": 0.007, "p": 0.083}, "isotropic_a_MHz": {"HSE06": 16.9, "DD-PBE0": 16.8, "r²SCAN": 19.6, "PBEsol": 13.8}, "core's_part_of_a_in_HSE06_MHz": -6.65, "axial_b_MHz": {"HSE06": 7.69, "DD-PBE0": 7.68, "r²SCAN": 7.35, "PBEsol": 7.45}, "principal_values_in_HSE06_MHz": [32.3, 9.33, 9.1], "axis_of_b_in_HSE06": "-0.18 0.98 0.00", "quadrupole_coupling_eQVzz/h_MHz": {"HSE06": 2.35, "DD-PBE0": 2.35, "r²SCAN": 2.48, "PBEsol": 2.13}, "η_in_HSE06": 0.81}, {"nucleus": "²⁹Si", "count": 2, "place_Å": "-0.79 -1.66 -1.46", "from_the_nearest_atom_with_the_most_spin_Å": 2.35, "neighbours": "4 N at 1.70 to 1.87 Å", "spin_on_each_atom": {"HSE06": 0.027, "DD-PBE0": 0.027, "r²SCAN": 0.025, "PBEsol": 0.03}, "spin_in_its_sphere_in_HSE06": {"s": 0.003, "p": 0.001, "d": 0.01}, "isotropic_a_MHz": {"HSE06": -28.8, "DD-PBE0": -28.9, "r²SCAN": -29.9, "PBEsol": -34.3}, "axial_b_MHz": {"HSE06": -0.8, "DD-PBE0": -0.8, "r²SCAN": -0.94, "PBEsol": -0.77}, "principal_values_in_HSE06_MHz": [-30.4, -28.6, -27.4], "axis_of_b_in_HSE06": "-0.39 0.77 -0.51"}, {"nucleus": "²⁹Si", "count": 1, "place_Å": "-3.05 -3.06 0.00", "from_the_nearest_atom_with_the_most_spin_Å": 4.32, "neighbours": "4 N at 1.72 to 1.75 Å", "spin_on_each_atom": {"HSE06": 0.006, "DD-PBE0": 0.006, "r²SCAN": 0.006, "PBEsol": 0.007}, "spin_in_its_sphere_in_HSE06": {"s": 0.002, "p": 0.004, "d": 0.001}, "isotropic_a_MHz": {"HSE06": -14.0, "DD-PBE0": -14.0, "r²SCAN": -15.4, "PBEsol": -16.7}, "axial_b_MHz": {"HSE06": -1.61, "DD-PBE0": -1.61, "r²SCAN": -1.66, "PBEsol": -1.73}, "principal_values_in_HSE06_MHz": [-17.2, -12.4, -12.4], "axis_of_b_in_HSE06": "0.79 0.62 0.00"}, {"nucleus": "¹⁴N", "count": 2, "place_Å": "-0.57 0.20 -1.30", "from_the_nearest_atom_with_the_most_spin_Å": 1.43, "neighbours": "1 C at 1.43 Å and 3 Si at 1.86 to 1.89 Å", "spin_on_each_atom": {"HSE06": 0.053, "DD-PBE0": 0.053, "r²SCAN": 0.052, "PBEsol": 0.057}, "spin_in_its_sphere_in_HSE06": {"s": 0.002, "p": 0.022}, "isotropic_a_MHz": {"HSE06": 6.78, "DD-PBE0": 6.73, "r²SCAN": 9.9, "PBEsol": 6.55}, "core's_part_of_a_in_HSE06_MHz": -1.88, "axial_b_MHz": {"HSE06": 3.28, "DD-PBE0": 3.28, "r²SCAN": 3.36, "PBEsol": 3.08}, "principal_values_in_HSE06_MHz": [13.3, 3.9, 3.11], "axis_of_b_in_HSE06": "-0.11 0.93 -0.36", "quadrupole_coupling_eQVzz/h_MHz": {"HSE06": 2.32, "DD-PBE0": 2.32, "r²SCAN": 2.37, "PBEsol": 2.16}, "η_in_HSE06": 0.33}, {"nucleus": "²⁹Si", "count": 2, "place_Å": "1.10 1.02 -1.59", "from_the_nearest_atom_with_the_most_spin_Å": 2.18, "neighbours": "4 N at 1.67 to 1.89 Å and 1 C at 2.18 Å", "spin_on_each_atom": {"HSE06": 0.007, "DD-PBE0": 0.007, "r²SCAN": 0.007, "PBEsol": 0.009}, "spin_in_its_sphere_in_HSE06": {"s": 0.001, "p": -0.001, "d": 0.004}, "isotropic_a_MHz": {"HSE06": -10.8, "DD-PBE0": -10.9, "r²SCAN": -11.3, "PBEsol": -13.1}, "axial_b_MHz": {"HSE06": -0.59, "DD-PBE0": -0.6, "r²SCAN": -0.51, "PBEsol": -0.63}, "principal_values_in_HSE06_MHz": [-12.0, -10.6, -9.82], "axis_of_b_in_HSE06": "-0.31 -0.27 0.91"}, {"nucleus": "¹⁴N", "count": 1, "place_Å": "-1.62 -2.05 0.00", "from_the_nearest_atom_with_the_most_spin_Å": 2.61, "neighbours": "3 Si at 1.72 to 1.75 Å", "spin_on_each_atom": {"HSE06": 0.021, "DD-PBE0": 0.021, "r²SCAN": 0.021, "PBEsol": 0.023}, "spin_in_its_sphere_in_HSE06": {"s": 0.002, "p": 0.01}, "isotropic_a_MHz": {"HSE06": 4.18, "DD-PBE0": 4.19, "r²SCAN": 4.95, "PBEsol": 4.22}, "core's_part_of_a_in_HSE06_MHz": -0.74, "axial_b_MHz": {"HSE06": 1.15, "DD-PBE0": 1.14, "r²SCAN": 1.22, "PBEsol": 1.17}, "principal_values_in_HSE06_MHz": [6.48, 3.06, 3.02], "axis_of_b_in_HSE06": "0.88 0.48 0.00", "quadrupole_coupling_eQVzz/h_MHz": {"HSE06": -2.22, "DD-PBE0": -2.22, "r²SCAN": -2.14, "PBEsol": -2.06}, "η_in_HSE06": 0.23}], "agreement_between_methods": {"about": "Each is against HSE06. The overlap is 1 − Σ|s − s′|/Σ(|s| + |s′|) over all atoms, and is 1 where their spins are the same. The counts and the mean are over the shells above that have a principal value of 5 MHz or more in HSE06, and the mean is of the changes' sizes, in the principal value whose axis lies nearest to that of HSE06's largest. DD-PBE0 has nearly HSE06's share of exact exchange in this host, so their agreement is little test.", "DD-PBE0": {"overlap_of_the_atoms'_spins": 1.0, "shells_with_the_same_sign_of_a": "8 of 8", "same_strongest_shell": true, "mean_change_in_the_largest_principal_value_percent": 0}, "r²SCAN": {"overlap_of_the_atoms'_spins": 0.98, "shells_with_the_same_sign_of_a": "8 of 8", "same_strongest_shell": true, "mean_change_in_the_largest_principal_value_percent": 10}, "PBEsol": {"overlap_of_the_atoms'_spins": 0.94, "shells_with_the_same_sign_of_a": "8 of 8", "same_strongest_shell": true, "mean_change_in_the_largest_principal_value_percent": 12}}, "host_crystal": {"space_group": "P6_3/m", "primitive_cell_Å": ["0.0000 0.0000 -2.9061", "3.8027 -6.5865 0.0000", "-7.6055 0.0000 0.0000"], "supercell_matrix": [[0, 2, 1], [0, 1, -1], [-4, -1, 0]], "nearest_image_Å": 13.2}, "run_times": ["a rough start in PBEsol or PBEsol+U, an HSE06 relaxation, and the couplings in HSE06 and then in the three other methods, in VASP (169 atoms): 4,719 s on 16 vCPUs (AMD EPYC)."]}